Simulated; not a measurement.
{"series": "SiF3CH3* → SiF2CH3* + F* on tetragonal MoSi₂(112)", "what_changes": "the layer that covers the face", "about": "These values are gathered from the members' own records, and the series may have further members that aren't given here. A pair of members is compared in the methods that have both. The methods disagree on it if two put it in opposite orders, each by more than any stated margin, and it's otherwise too close to tell if one is within that margin. Signs are counted likewise. A percentage is null where the mean size is within the margin. Agreement between methods doesn't show that they're right.", "quantities": [{"quantity": "the top above the free molecule, in eV", "methods_and_checks": ["Plane-wave PAW DFT. rev-vdW-DF2 made the structures and vibrations, from starts that learned potentials proposed, and r²SCAN+rVV10, optB88-vdW and RPBE are single points on those structures. optB88-vdW is close kin to rev-vdW-DF2, so their agreement shows little. RPBE has no dispersion, so it binds large fragments too weakly, to the slab and to each other. A star marks what is adsorbed. Energies are electronic, with no zero-point energy unless they say so. PET-MAD ran with D3 dispersion. A covered cell keeps its whole layer, and no barrier to getting through that is counted. Against 15 barriers of small molecules on Ru, Rh, Ir and NiAl, derived from measurements (three are those of functionals that match molecular beams, one of them RPBE), the mean absolute error was 0.41 eV (46% of the mean size) in rev-vdW-DF2, 0.50 (55%) in r²SCAN+rVV10, 0.35 (39%) in optB88-vdW and 0.16 (18%) in RPBE. On average rev-vdW-DF2 put the 7 from the gas 0.56 eV (77%) too low, the 5 splittings on the surface 0.29 eV (31%) too low and the 3 recombinations 0.28 eV (22%) too high. In rev-vdW-DF2, 29 differences between them of over 0.2 eV (0.87 on average) were 58% off, and 86% had the right sign. So rev-vdW-DF2 missed our pass mark (0.2 eV and 25%, with differences under 50% off and 85% right in sign). RPBE met it. Trends between faces are barely tested. No measured case had a halogen, a precursor or a large ligand, or was on Mo or a silicide. That check is of clean faces. Among spectators only two values were checked, water's binding among O on Ru and CO's barrier to burning among O on Rh (with 0.44 of a layer, against the measured 0.5), and the mean absolute error was 0.18 eV (20% of the mean size) in rev-vdW-DF2, 0.33 (37%) in r²SCAN+rVV10, 0.18 (21%) in optB88-vdW and 0.27 (30%) in RPBE. These are too few for a pass."], "members": [{"member": "none", "rev-vdW-DF2": 0.69, "r²SCAN+rVV10": 0.64, "optB88-vdW": 0.66, "RPBE": 1.42}, {"member": "F*, 18 in the cell, or 14.5 a nm²", "note": "Its own record lists doubts. ", "rev-vdW-DF2": 2.06, "r²SCAN+rVV10": 2.09, "optB88-vdW": 1.89, "RPBE": 3.2}], "agreement": {"margin": 0.05, "all methods but RPBE": {"on_each_member's_sign": {"agree": 2, "disagree": 0}, "on_each_pair's_order": {"agree": 1, "disagree": 0}}, "all methods": {"on_each_member's_sign": {"agree": 2, "disagree": 0}, "on_each_pair's_order": {"agree": 1, "disagree": 0}}, "r²SCAN+rVV10 against rev-vdW-DF2": {"on_each_member's_sign": {"agree": 2, "disagree": 0}, "on_each_pair's_order": {"agree": 1, "disagree": 0}, "mean_difference": -0.01, "mean_absolute_difference_as_percent_of_the_mean_size": 2.9, "mean_absolute_difference_in_changes_between_members_as_percent_of_their_mean_size": 5.8}, "optB88-vdW against rev-vdW-DF2": {"on_each_member's_sign": {"agree": 2, "disagree": 0}, "on_each_pair's_order": {"agree": 1, "disagree": 0}, "mean_difference": -0.1, "mean_absolute_difference_as_percent_of_the_mean_size": 7.3, "mean_absolute_difference_in_changes_between_members_as_percent_of_their_mean_size": 10.2}, "RPBE against rev-vdW-DF2": {"on_each_member's_sign": {"agree": 2, "disagree": 0}, "on_each_pair's_order": {"agree": 1, "disagree": 0}, "mean_difference": 0.935, "mean_absolute_difference_as_percent_of_the_mean_size": 68.0, "mean_absolute_difference_in_changes_between_members_as_percent_of_their_mean_size": 29.9}}}]}